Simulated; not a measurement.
{"material": "amorphous SiO₂/largely crystalline HfO₂ with an oxide layer of 50% Ac and 50% P", "family": "dipole layers between amorphous silica and largely crystalline hafnia", "design": {"dopant": "P", "codopant": "Ac", "share": 50}, "added_cations_1e14_per_cm2": {"Ac": 3.63, "P": 3.63}, "method": "Learned potentials made this structure. NEP89 quenched the two films, and PET-MAD relaxed them, and then, with every mass set to 25 u, melted the middle of the stack at 5000 K, held it at 3200 K for 4.5 ps, cooled it to 1400 K in 9 ps and then to 100 K, and relaxed it. r²SCAN at 500 eV (PAW, Γ point, dipole correction) then relaxed it for up to 12 steps, towards 0.12 eV/Å. Atoms tagged 0 stayed where the potentials put them, and those tagged 2 moved as one body. The undoped stacks' and crystalline oxides' values were calculated beforehand in the DFT code, with the same PAW files. A threshold shift is the vacuum step of a blank, which is the same stack with a layer of HfO₂, less this stack's. In trials with P alone, no chain of bonds joined the silica to the hafnia in 3 of 16 cells. The shift of such a cell is that of two separate faces with the oxide between them, and not of a bonded gate stack.", "check_against_measurements": "This method missed its check: for six elements, differences between mean shifts were 0.32 V off, where 0.25 was allowed and predicting no change gives 0.44. That supports a large change's direction, and not its size. The other quantities are unchecked. No measured shift was compared for Ac. No measured shift was compared for P.", "limits": "There is no silicon channel, gate metal or fixed charge, and the layer was put at the interface by hand. The potentials have no explicit long-range electrostatics. PET-MAD's energies favour large dipoles more than r²SCAN's do, so it probably exaggerates differences between layers. The slab's free faces can set its gap. The melt's height is fixed by an assumed volume for each oxide, which the added thickness mostly repeats.", "note": "This is one small glass. Its step scatters from glass to glass by 0.6 to 1.2 V, depending on the layer, so only the mean of many is a prediction. A state's shares are as the DFT code divides it among the atoms, and another division would give other shares.", "zero_of_the_shifts": "The blank only adds HfO₂ to HfO₂, which should shift nothing, yet its vacuum step lies 0.26 ± 0.05 V from that of the stack with no layer, for an unknown cause. So the zero of these shifts is unsure by about that much, and those from the blank were mostly more negative than the measured ones.", "threshold_shift_of_all_cells_V": {"mean": -0.328, "standard_error": 0.091, "cells": 127, "mean_from_the_stack_with_no_layer": -0.067}, "r2SCAN": {"vacuum_step_hafnia_less_silica_eV": -1.402, "slab_gap_eV": 3.845, "highest_filled_state_shares": {"O": 0.95, "Si": 0.0, "Hf": 0.04, "Ac": 0.01, "P": 0.0}, "lowest_empty_state_shares": {"O": 0.4, "Si": 0.0, "Hf": 0.6, "Ac": 0.0, "P": 0.0}, "threshold_shift_V": -0.091, "largest_force_left_eV_per_angstrom": 0.103, "dopants": {"Ac": {"effective_coordination_number": 5.8, "oxygen_bond_angstrom": 2.522, "share_of_its_oxygens_on_Si": 0.33, "share_of_its_oxygens_on_Hf": 0.38}, "P": {"effective_coordination_number": 3.92, "oxygen_bond_angstrom": 1.537, "share_of_its_oxygens_on_Si": 0.0, "share_of_its_oxygens_on_Hf": 0.53}}, "Si_O_Si_bridges": 46, "oxygens_on_one_Si": 5, "O_O_bonds": 0}, "HSE06_on_that_structure": {"vacuum_step_hafnia_less_silica_eV": -1.539, "slab_gap_eV": 4.864}, "structure_from_the_learned_potentials": {"cell_angstrom": [10.5, 10.5, 30.0], "elements": "O Si Si O O Si Si O O Si O O Si O O O O O Si O O O O O O O O O Si O O Si O O O Si Si O O O Si O O O Si O O Si O O Si Si Si O Si O O O O Si O O Si Si Si O Si Si O O O O Hf Hf O Hf Hf O O O Hf Hf O O O O O O O O O O Hf O O O Hf Hf Hf O O O O O O Hf O Hf O O O O O O O O O Hf Hf Hf O O O Hf O O O Hf O O Hf Hf Hf O O Hf O O Hf O O Hf O Hf O Ac O Ac O P P O O O O O O O O Ac O O P Ac P O O O", "tags": "100010111110100100110000101010101110111100001000010111000110101000100110121112112212122212122221121221112221121211222221211111121211212222111122111111111111111111111111", "positions_angstrom": [[10.415, 0.027, 9.964], [2.773, 7.508, 6.054], [5.548, 6.995, 6.858], [3.584, 1.217, 7.799], [2.394, 1.517, 10.213], [3.217, 6.475, 8.564], [10.365, 4.797, 10.501], [2.374, 3.135, 12.507], [4.546, 10.498, 9.935], [4.763, 9.806, 11.431], [8.279, 2.507, 9.215], [2.497, 7.604, 7.653], [1.565, 2.329, 11.36], [8.548, 8.969, 5.896], [0.393, 4.509, 6.632], [0.809, 8.874, 11.947], [6.854, 7.806, 7.37], [10.115, 5.268, 8.995], [3.778, 1.323, 9.402], [4.657, 8.19, 11.273], [9.142, 8.653, 8.466], [6.147, 5.694, 6.096], [2.276, 0.732, 5.666], [8.913, 0.657, 7.433], [2.826, 6.93, 10.088], [10.33, 0.14, 5.288], [0.648, 1.182, 12.096], [8.212, 4.478, 7.34], [0.023, 10.266, 11.577], [4.796, 1.503, 5.516], [0.843, 3.524, 10.518], [2.027, 4.667, 6.586], [4.456, 5.273, 10.48], [8.951, 10.219, 12.04], [4.611, 2.661, 9.929], [0.05, 9.358, 8.886], [5.271, 4.126, 9.598], [3.87, 0.15, 12.449], [6.31, 10.116, 11.938], [6.581, 3.999, 17.196], [6.69, 4.342, 6.797], [7.545, 0.778, 5.172], [4.416, 7.71, 5.902], [2.776, 3.269, 6.176], [7.617, 0.316, 11.348], [5.593, 3.934, 7.939], [2.401, 5.958, 5.618], [9.656, 5.201, 7.448], [9.346, 6.672, 6.837], [7.498, 1.958, 11.654], [8.824, 0.057, 5.901], [4.681, 5.941, 14.523], [1.343, 7.507, 11.054], [0.769, 8.106, 9.633], [1.202, 10.078, 5.994], [2.55, 5.073, 8.074], [4.798, 6.534, 8.218], [0.4, 6.095, 11.353], [9.038, 4.183, 11.229], [6.364, 1.635, 5.929], [6.657, 4.156, 10.425], [6.475, 1.238, 7.512], [7.912, 3.186, 10.643], [3.366, 1.736, 6.283], [7.773, 1.135, 8.495], [0.888, 9.844, 7.584], [4.004, 6.69, 11.503], [8.456, 7.984, 7.162], [6.737, 3.186, 5.684], [4.821, 6.206, 12.903], [7.534, 0.131, 9.732], [1.851, 8.677, 5.4], [2.515, 0.637, 19.612], [4.55, 2.14, 24.402], [8.034, 8.64, 18.937], [9.627, 9.825, 18.841], [10.146, 5.545, 18.812], [2.799, 0.992, 24.826], [6.93, 2.536, 19.709], [8.817, 1.003, 18.514], [2.797, 10.058, 23.298], [6.302, 10.056, 23.297], [0.72, 6.761, 17.47], [4.55, 3.393, 22.82], [2.49, 6.961, 12.28], [6.302, 8.684, 24.767], [9.8, 8.682, 24.778], [8.061, 8.645, 22.815], [4.376, 3.835, 19.404], [2.798, 6.244, 24.827], [6.471, 9.739, 21.184], [4.55, 0.669, 23.011], [9.797, 4.803, 23.303], [8.049, 5.921, 23.007], [6.301, 0.991, 24.825], [3.077, 7.359, 20.443], [7.697, 8.236, 20.774], [4.549, 7.391, 24.399], [4.413, 5.781, 20.262], [1.042, 8.645, 22.815], [8.052, 3.395, 22.818], [3.805, 9.338, 18.764], [4.984, 6.106, 18.266], [6.085, 4.641, 21.225], [1.049, 0.672, 23.01], [2.796, 4.804, 23.305], [4.548, 5.918, 23.012], [1.283, 3.394, 20.646], [2.632, 1.54, 17.714], [6.301, 3.433, 24.773], [4.64, 0.722, 20.117], [8.052, 0.672, 23.006], [7.968, 5.484, 19.252], [10.325, 6.965, 20.194], [1.048, 3.394, 22.823], [2.795, 8.684, 24.766], [6.3, 6.243, 24.825], [8.052, 2.139, 24.4], [6.3, 4.805, 23.302], [4.859, 2.556, 20.791], [4.551, 8.643, 22.815], [1.772, 10.47, 15.965], [2.845, 4.799, 21.256], [6.777, 5.895, 17.374], [5.917, 6.265, 15.548], [9.687, 9.463, 20.936], [0.788, 1.628, 19.858], [8.051, 7.391, 24.398], [9.933, 8.836, 16.943], [9.795, 3.431, 24.776], [7.451, 2.058, 17.625], [1.224, 8.242, 20.743], [1.046, 7.392, 24.399], [9.852, 4.323, 20.957], [9.796, 6.239, 24.827], [9.8, 10.053, 23.3], [9.799, 0.988, 24.828], [1.047, 5.92, 23.011], [4.579, 9.084, 20.544], [5.832, 7.34, 20.571], [5.33, 1.49, 15.004], [7.868, 3.988, 20.575], [2.799, 3.434, 24.778], [1.049, 2.138, 24.405], [1.3, 4.513, 18.999], [4.095, 3.647, 17.037], [7.117, 0.357, 16.412], [2.895, 8.485, 16.843], [0.137, 4.152, 15.628], [1.848, 1.409, 16.366], [9.905, 3.145, 16.475], [2.898, 2.173, 20.975], [2.702, 9.816, 21.229], [8.636, 2.535, 15.921], [4.276, 4.351, 14.611], [0.381, 1.901, 16.731], [0.067, 7.155, 15.103], [8.862, 6.509, 16.968], [2.482, 2.402, 15.419], [4.552, 2.336, 13.007], [3.307, 6.648, 15.125], [4.78, 9.819, 16.154], [5.615, 0.565, 16.198], [1.503, 5.393, 13.995], [10.101, 7.377, 16.529], [5.368, 1.55, 17.436], [1.185, 9.442, 19.095], [9.456, 3.697, 17.854]]}, "structure_after_r2SCAN": {"cell_angstrom": [10.5, 10.5, 30.0], "elements": "O Si Si O O Si Si O O Si O O Si O O O O O Si O O O O O O O O O Si O O Si O O O Si Si O O O Si O O O Si O O Si O O Si Si Si O Si O O O O Si O O Si Si Si O Si Si O O O O Hf Hf O Hf Hf O O O Hf Hf O O O O O O O O O O Hf O O O Hf Hf Hf O O O O O O Hf O Hf O O O O O O O O O Hf Hf Hf O O O Hf O O O Hf O O Hf Hf Hf O O Hf O O Hf O O Hf O Hf O Ac O Ac O P P O O O O O O O O Ac O O P Ac P O O O", "tags": "100010111110100100110000101010101110111100001000010111000110101000100110121112112212122212122221121221112221121211222221211111121211212222111122111111111111111111111111", "positions_angstrom": [[10.406, 0.017, 9.971], [2.773, 7.508, 6.054], [5.548, 6.995, 6.858], [3.584, 1.217, 7.799], [2.424, 1.396, 10.183], [3.217, 6.475, 8.564], [10.39, 4.748, 10.476], [2.444, 3.043, 12.34], [4.569, 10.376, 9.85], [4.789, 9.585, 11.305], [8.273, 2.509, 9.205], [2.497, 7.604, 7.653], [1.557, 2.238, 11.268], [8.548, 8.969, 5.896], [0.393, 4.509, 6.632], [0.795, 8.827, 11.948], [6.854, 7.806, 7.37], [10.115, 5.268, 8.995], [3.812, 1.227, 9.383], [4.895, 7.988, 11.081], [9.142, 8.653, 8.466], [6.147, 5.694, 6.096], [2.276, 0.732, 5.666], [8.913, 0.657, 7.433], [2.84, 6.952, 10.07], [10.33, 0.14, 5.288], [0.648, 1.138, 12.078], [8.212, 4.478, 7.34], [0.013, 10.214, 11.587], [4.796, 1.503, 5.516], [0.798, 3.412, 10.431], [2.027, 4.667, 6.586], [4.37, 5.192, 10.344], [8.931, 10.168, 12.024], [4.669, 2.545, 9.905], [0.05, 9.358, 8.886], [5.264, 4.045, 9.584], [3.755, -0.302, 12.33], [6.255, 10.151, 11.887], [7.05, 3.423, 16.776], [6.69, 4.342, 6.797], [7.545, 0.778, 5.172], [4.416, 7.71, 5.902], [2.776, 3.269, 6.176], [7.617, 0.294, 11.331], [5.593, 3.934, 7.939], [2.401, 5.958, 5.618], [9.656, 5.201, 7.448], [9.346, 6.672, 6.837], [7.525, 1.933, 11.64], [8.824, 0.057, 5.901], [4.992, 5.522, 14.28], [1.388, 7.488, 11.058], [0.776, 8.1, 9.636], [1.202, 10.078, 5.994], [2.55, 5.073, 8.074], [4.798, 6.534, 8.218], [0.521, 6.003, 11.319], [9.044, 4.179, 11.21], [6.364, 1.635, 5.929], [6.633, 4.126, 10.435], [6.475, 1.238, 7.512], [7.91, 3.18, 10.642], [3.366, 1.736, 6.283], [7.773, 1.135, 8.495], [0.888, 9.844, 7.584], [4.069, 6.597, 11.416], [8.456, 7.984, 7.162], [6.737, 3.186, 5.684], [4.938, 6.021, 12.725], [7.538, 0.117, 9.715], [1.851, 8.677, 5.4], [3.057, -0.103, 19.138], [5.049, 1.345, 23.949], [8.588, 8.107, 18.623], [10.156, 9.362, 18.608], [10.596, 4.948, 18.401], [3.298, 0.197, 24.373], [7.372, 1.882, 19.282], [9.225, 0.428, 18.079], [3.296, 9.262, 22.845], [6.801, 9.261, 22.844], [1.095, 6.22, 17.093], [5.048, 2.598, 22.367], [2.606, 6.965, 12.256], [6.801, 7.888, 24.314], [10.299, 7.887, 24.325], [8.56, 7.85, 22.362], [4.836, 3.117, 18.982], [3.296, 5.449, 24.374], [6.978, 8.924, 20.765], [5.049, -0.127, 22.558], [10.296, 4.007, 22.85], [8.548, 5.126, 22.554], [6.8, 0.196, 24.372], [3.551, 6.627, 20.019], [8.206, 7.383, 20.318], [5.048, 6.596, 23.946], [4.876, 5.048, 19.838], [1.54, 7.85, 22.362], [8.551, 2.6, 22.365], [4.262, 8.668, 18.322], [5.408, 5.39, 17.879], [6.568, 3.899, 20.792], [1.548, -0.123, 22.556], [3.295, 4.009, 22.852], [5.047, 5.123, 22.559], [1.737, 2.645, 20.167], [3.069, 0.729, 17.172], [6.8, 2.638, 24.32], [5.162, -0.031, 19.728], [8.551, -0.124, 22.554], [8.426, 4.97, 18.966], [10.744, 6.287, 19.862], [1.547, 2.598, 22.37], [3.294, 7.889, 24.314], [6.798, 5.448, 24.372], [8.551, 1.343, 23.947], [6.798, 4.01, 22.849], [5.368, 1.824, 20.332], [5.05, 7.848, 22.362], [1.932, 10.04, 15.288], [3.298, 4.036, 20.813], [7.176, 5.318, 16.984], [6.306, 5.786, 15.216], [10.287, 8.841, 20.625], [1.233, 0.836, 19.382], [8.55, 6.596, 23.945], [10.374, 8.358, 16.7], [10.294, 2.635, 24.323], [7.868, 1.455, 17.184], [1.728, 7.54, 20.299], [1.545, 6.596, 23.946], [10.335, 3.577, 20.558], [10.295, 5.444, 24.374], [10.299, 9.258, 22.847], [10.298, 0.192, 24.375], [1.546, 5.124, 22.558], [5.087, 8.345, 20.08], [6.318, 6.589, 20.089], [5.57, 1.185, 14.828], [8.359, 3.32, 20.112], [3.298, 2.638, 24.325], [1.548, 1.343, 23.952], [1.713, 3.84, 18.556], [4.538, 3.042, 16.61], [7.476, -0.126, 15.841], [3.127, 8.122, 16.328], [0.479, 3.744, 15.439], [2.182, 0.881, 15.886], [10.294, 2.631, 16.175], [3.378, 1.456, 20.442], [3.196, 9.088, 20.781], [9.105, 1.976, 15.522], [4.684, 3.923, 14.235], [0.838, 1.48, 16.485], [0.321, 6.769, 14.791], [9.221, 6.031, 16.678], [2.808, 1.942, 15.004], [4.584, 1.895, 12.82], [3.636, 6.094, 15.025], [5.129, 9.338, 15.656], [5.96, 0.072, 15.825], [1.77, 5.028, 13.754], [10.442, 6.912, 16.242], [5.812, 0.879, 17.193], [1.683, 8.747, 18.659], [9.755, 3.11, 17.566]]}, "run_times": ["melt and quench of 2 cells with the learned potential PET-MAD, 64 runs (168 atoms): 2,144 to 7,727 s each on 4 vCPUs (AMD EPYC, Intel Xeon).", "r²SCAN relaxation, 127 runs (168 atoms): 392 to 2,006 s each on 16 vCPUs (AMD EPYC, Intel Xeon).", "HSE06 single point, 4 runs (168 atoms): 931 to 1,715 s each on 16 vCPUs (AMD EPYC, Intel Xeon)."]}